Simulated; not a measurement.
{"formula": "YZnPO", "space_group": "R-3m", "property": "point defect", "of": {"defect": "O on P's site"}, "method": {"name": "DD-RSH-CAM supercell at one k-point, with the atoms held where r²SCAN left them after a search in PBEsol, and corrected for its size", "program": "VASP 6.6.1, with our DFT code for the band gap and the permittivities, and pydefect 0.10.1 for the correction", "known_error": "This sort of defect wasn't checked systematically, but donors' levels deeper than 0.1 eV were 0.4 eV from measured ones on average, and anion vacancies' 0.2 eV."}, "notes": ["Charges from +1 to −3 were calculated, in a supercell of 56 atoms whose images lie 10.3 Å apart. There, at one mean-value k-point, away from Γ, VASP relaxed 20 defect structures with PBEsol, and then, with r²SCAN, the best at each charge that the defect held. A relaxation stops, often at its first step in the second functional, once it is predicted to gain under 4 meV more in the first or 8 meV in the second, and that gain is counted. One that runs out of steps may have up to 50 meV left. The size correction (after Kumagai and Oba) uses a static permittivity of 16 to 21 by axis.", "Only the nearest neighbours are listed, so longer bonds may be left out.", "The remaining notes are on the crystal's structure and ground state.", "The gap in r²SCAN is typically 20 to 30% too narrow, by our tests."], "caution": "Some of these results are doubtful; see the notes after them.", "structure": {"cell": {"a": 3.875, "c": 30.299}, "sites": [["Y", "6c", 0, 0, 0.1203], ["Zn", "6c", 0, 0, 0.3037], ["P", "6c", 0, 0, 0.3877], ["O", "6c", 0, 0, 0.1945]], "relaxed_in": "r²SCAN", "starting_structure": "a calculated one from the Materials Project"}, "values": {"host_band_gap_eV": 2.28, "stable_charges": [1, -1, -2, -3], "further_charges_may_be_stable": true, "transition_levels": [{"charges": "+1/-1", "above_valence_band_eV": 0.36, "below_conduction_band_eV": 1.93}, {"charges": "-1/-2", "above_valence_band_eV": 2.03, "below_conduction_band_eV": 0.25}, {"charges": "-2/-3", "above_valence_band_eV": 2.07, "below_conduction_band_eV": 0.21}]}, "ground_state": {"method": "r²SCAN", "program": "our DFT code", "energy_above_hull_meV_per_atom": 0, "magnetic_order": "none"}, "notes_on_the_results": {"notes": ["VASP then ran DD-RSH-CAM on five of the defect's structures and on the perfect cell, with the atoms held. Those are the states that were stable in r²SCAN or might become so, and the hybrid hasn't tested any other charge. The valence-band top is the perfect cell's highest level, moved by r²SCAN's step from its k-point to the true top, and the gap of 2.3 eV is DD-RSH-CAM's by our DFT code. DD-RSH-CAM's share of exact exchange falls from 100% at short range to 13% at long range, which is the inverse of the crystal's electronic permittivity, and is half way between at 0.4 Å.", "As the Fermi level rises through the gap, the defect's charge goes from +1 to −1, then −2, then −3. (+1/−1) lies 0.36 eV above the valence-band top and 1.93 eV below the conduction-band bottom. It takes more than one electron at once, but there the charge 0 lies 0.10 eV higher, so near that a negative U isn't shown. (−1/−2) lies 2.03 eV above the valence-band top and 0.25 eV below the conduction-band bottom. (−2/−3) lies 2.07 eV above the valence-band top and 0.21 eV below the conduction-band bottom.", "Counting from the valence-band top, the study from r²SCAN's energies, in HSE06's gap of 2.0 eV, has (+1/−1) at 0.32 eV; (−1/−3) at 1.81 eV. That puts (+1/−1) 1.72 eV and (−1/−3) 0.24 eV below HSE06's conduction-band bottom.", "At a charge of +1, it has 3 Y at 2.25 Å, where P had 4 Zn at 2.36 to 2.54 Å and 3 Y at 3.00 Å (of which 4 Zn are now 3.11 to 3.88 Å away), and lies 1.1 Å off the site. At a charge of −1, it has 3 Y at 2.20 Å, where P had 4 Zn at 2.36 to 2.54 Å and 3 Y at 3.00 Å (of which 4 Zn are now 2.87 to 3.75 Å away), and lies 1.3 Å off the site. At a charge of −2, with one unpaired electron and 35% of the atoms' spin on two Zn, it has 3 Y at 2.18 Å, where P had 4 Zn at 2.36 to 2.54 Å and 3 Y at 3.00 Å (of which 4 Zn are now 2.71 to 3.94 Å away), and lies 1.4 Å off the site. At a charge of −3, it has 1 Zn at 2.09 Å and 3 Y at 2.17 to 2.20 Å, where P had 4 Zn at 2.36 to 2.54 Å and 3 Y at 3.00 Å (of which 3 Zn are now 3.08 to 4.15 Å away), and lies 1.5 Å off the site, and one Zn atom has moved 1.4 Å towards the defect's site.", "That near the conduction-band bottom, and at so high a charge, (−1/−2) and (−2/−3) may not lie in the gap at all, given the error of the correction for the cell's size.", "The charge −2 is stable by only 0.02 eV, which is within this method's error, so it may not be stable at all. In our tests on nine oxides of Zn, Cd or main-group metals, DD-RSH-CAM's gap was always wider than the measured one, by 0.7 eV on average. So this gap may be too wide, and levels may lie nearer one edge or both than is given.", "The remaining notes are on the crystal's structure and ground state.", "Learned potentials relaxed some other structures of this formula and put them higher, and DFT didn't calculate them, so one may still be lower."]}, "run_times": {"this_property": ["Our DFT code, r²SCAN DFPT permittivity and Born charges with their ground state (8 atoms, 121 k-points, further k-points of its own for the field's response): 18 s on 16 vCPUs (AMD EPYC).", "Our DFT code, RPA@r²SCAN dielectric matrix at one q-point with its ground state (8 atoms, 4 k-points, 1,179 empty bands, 150 eV screening cutoff): 8 s on 16 vCPUs (AMD EPYC).", "Our DFT code, DD-RSH-CAM single point (8 atoms, 100 k-points): 14 s on 16 vCPUs (AMD EPYC).", "Our DFT code, DD-RSH-CAM's screened stand-in single point with band energies (8 atoms, 100 k-points, bands at 2 k-points): 52 s on 16 vCPUs (AMD EPYC).", "Our DFT code, r²SCAN single point (8 atoms, 100 k-points): 6 s on 4 vCPUs (AMD EPYC).", "Our DFT code, HSE06 single point with band energies (8 atoms, 100 k-points, bands at 2 k-points): 32 s on 16 vCPUs (AMD EPYC).", "Our DFT code, r²SCAN single point with band energies (8 atoms, 169 k-points, bands at 4 k-points): 7 s on 4 vCPUs (AMD EPYC).", "Our DFT code, r²SCAN DFPT Γ-point phonons, permittivity and Born charges with their ground state (8 atoms, 121 k-points, further k-points of its own for the field's response): 25 s on 16 vCPUs (AMD EPYC).", "pydefect, finite-size charge corrections, 24 runs: 2 to 3 s each on 4 vCPUs (AMD EPYC), summing to 66 s.", "Its runs, timed or not, include those on the perfect crystal, and the semilocal search for the defect's structures."]}}